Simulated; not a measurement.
{"formula": "Y2Se3", "space_group": "Fddd", "property": "point defect", "of": {"defect": "interstitial Y"}, "method": {"name": "r²SCAN+rVV10 supercell at one k-point, searched from several starting structures in PBEsol, corrected for its size, and set against HSE06's band edges", "program": "VASP 6.6.1, with our DFT code for the band edges and the permittivity, and pydefect 0.10.1 for the correction"}, "notes": ["Charges from +3 to +1 were calculated, in a supercell of 60 atoms whose images lie 11.5 Å apart. There, at one mean-value k-point, away from Γ, VASP relaxed eleven defect structures with PBEsol, and then, with r²SCAN+rVV10, the best at each charge that the defect held. A relaxation stops, often at its first step in the second functional, once it is predicted to gain under 4 meV more in the first or 8 meV in the second, and that gain is counted. One that runs out of steps may have up to 50 meV left. The size correction (after Kumagai and Oba) uses a static permittivity of 14.3 to 15.1 by axis.", "The remaining notes are on the crystal's structure and ground state.", "The gap in r²SCAN+rVV10 is typically 20 to 30% too narrow, by our tests."], "caution": "Some of these results are doubtful; see the notes after them.", "values": {"host_band_gap_eV": 2.07, "stable_charges": [3, 2, 1, 0], "further_charges_may_be_stable": true, "transition_levels": [{"charges": "+3/+2", "above_valence_band_eV": 1.78, "below_conduction_band_eV": 0.29}, {"charges": "+2/+1", "above_valence_band_eV": 1.98, "below_conduction_band_eV": 0.1}, {"charges": "+1/0", "above_valence_band_eV": 2.05, "below_conduction_band_eV": 0.03, "kind": "shallow donor"}], "formation_energy_with_fermi_level_at_valence_band_top_eV": {"+3": -5.26, "+2": -3.48, "+1": -1.5, "0": 0.54}, "formation_energy_with_fermi_level_in_mid_gap_eV": -2.15, "growth_for_these_energies": {"favours_the_defect": "most", "chemical_potentials_from_elements_at_0_K_eV": {"Y": -2.0}, "in_equilibrium_with": ["solid Y₃Se₄ (structure by analogy)"]}, "opposite_growth": {"chemical_potentials_from_elements_at_0_K_eV": {"Y": -5.13}, "in_equilibrium_with": ["solid Y₈Se₁₅ (structure by analogy)"], "adds_to_formation_energy_eV": 3.13}, "unpaired_electrons": {"+3": 0, "+2": 1, "+1": null}}, "structure": {"origin_choice": 2, "cell": {"a": 8.176, "b": 11.46, "c": 24.404}, "sites": [["Y", "16g", 0.125, 0.125, 0.0409], ["Y", "16g", 0.125, 0.125, 0.3779], ["Se", "16e", 0.368, 0.125, 0.125], ["Se", "32h", 0.1178, 0.3729, 0.2063]], "relaxed_in": "r²SCAN+rVV10", "starting_structure": "a calculated one from the Materials Project"}, "ground_state": {"method": "r²SCAN+rVV10", "program": "our DFT code", "energy_above_hull_meV_per_atom": 0, "magnetic_order": "none"}, "notes_on_the_results": {"notes": ["Aligned by the mean electrostatic potential, HSE06's valence-band top lies 0.26 eV below r²SCAN+rVV10's, and its conduction-band bottom 0.16 eV above r²SCAN+rVV10's, whose gap is 1.65 eV with the supercell's settings. Unless it is said below, a deep level stays put while those edges move, so its depth changes by that edge's shift.", "The level (+1/0) is shallow: no supercell had that charge, and a hydrogen-like model with a calculated band mass of 0.46 free-electron masses binds it by roughly 0.028 eV. At a charge of +2 and +1 the electron has a wide orbital made of the band's own states, so that electron's energy is counted from the conduction-band bottom, and moves with it from r²SCAN to HSE06.", "At a charge of +3, it has 6 Se at 2.85 to 2.88 Å. At a charge of +2, with one unpaired electron and 48% of the atoms' spin on five Y, it has 6 Se at 2.85 to 2.90 Å. At a charge of +1, it has 6 Se at 2.84 to 2.91 Å.", "From its element at 0 K, whatever else that would form, it costs 2.00 eV less.", "The following capture's numbers are only for information, and aren't settled, since a carrier has a wide orbital, which so small a cell confines. At a charge of +2 the defect can capture a hole from the valence-band top, which frees 1.78 eV. The atoms then move, by 1.1 amu^½ Å in mass-weighted distance, and give 0.18 eV to phonons, so the emission peaks at 1.61 eV. Of that relaxation, 0.13 eV is the correction for the cell's size, mostly for the ions' polarisation beyond it. The motion and its forces are only those within the cell. They relax too little within the cell for the phonons' energy to be told from noise, but by a classical estimate the band is 0.22 eV wide at half its height at 300 K. As it came, that energy is 21 meV, for a Huang–Rhys factor of 8.2, which is only for information. The two states' parabolas cross 3.7 eV up, which is the classical barrier to capture without light. Any error in HSE06's gap passes into these energies.", "The spin isn't settled, since with two unpaired electrons the charge of +1 lies only about 0.10 eV higher than with none. No run was made at a charge of 0, so a deeper state there isn't ruled out. No run was made at a negative charge, since the search stops where PBEsol shows no level of the defect's own for more electrons, so such a state isn't ruled out.", "With the Fermi level less than 1.75 eV above the valence-band top its energy is below zero, so it would form until it had pushed the Fermi level back.", "The charge +2 is stable by only 0.10 eV, which is within this method's error, so it may not be stable at all. Each charge's spin was chosen at a k-point that splits degenerate levels, and in PBEsol unless another came close there, so a higher one may be the true one. Only its likeliest places were calculated, so a lower one may have been missed. Only the nearest neighbours are listed, so longer bonds may be left out. Where Y has a partly filled d shell, its levels are less sure, since r²SCAN misplaces such a shell."], "on_the_method": {"known_error": "This sort of defect wasn't checked systematically, but donors' levels deeper than 0.1 eV were 0.4 eV from measured ones on average, and anion vacancies' 0.6 eV; formation energies were 0.5 eV off for Schottky and Frenkel pairs, nearly all in halides, and a like calculation of neutral oxygen vacancies was 0.8 eV off."}}, "run_times": {"this_property": ["Our DFT code, r²SCAN single point (20 atoms, 25 k-points): 19 s on 4 vCPUs (AMD EPYC).", "Our DFT code, r²SCAN single point (20 atoms, 96 k-points): 13 s on 16 vCPUs (AMD EPYC).", "Our DFT code, r²SCAN single point with band energies (20 atoms, 25 k-points, bands at 33 k-points): 14 s on 16 vCPUs (AMD EPYC).", "Our DFT code, r²SCAN single point with band energies (20 atoms, 25 k-points, bands at 8 k-points): 22 s on 4 vCPUs (AMD EPYC).", "Our DFT code, HSE06 single point with band energies (20 atoms, 25 k-points, bands at 1 k-point): 2.8 min on 32 vCPUs (AMD EPYC).", "Our DFT code, r²SCAN single point with band energies (20 atoms, 32 k-points, bands at 4 k-points): 20 s on 4 vCPUs (AMD EPYC).", "Our DFT code, r²SCAN DFPT Γ-point phonons, permittivity and Born charges with their ground state (20 atoms, 32 k-points, further k-points of its own for the field's response): 2.4 min on 16 vCPUs (AMD EPYC).", "pydefect, finite-size charge corrections, 17 runs: 2 to 4 s each on 4 vCPUs (AMD EPYC), summing to 45 s.", "Its runs, timed or not, include those on the perfect crystal, and any on an element, but not those behind its hull of competing phases."]}}